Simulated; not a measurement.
{"formula": "BaIrZn2In", "space_group": "P4/mmm", "property": "optical response and colour of a metal", "method": {"name": "r²SCAN", "program": "dft", "known_error": "In our tests on 21 metals, its reflectance near 633 nm missed the measured one by 4 percentage points in the median, but by 19 to 28 in copper, TiN and AuAl₂, and in an earlier test by 38 in VN."}, "notes": ["The spectrum is that of independent particles, without local fields or spin–orbit coupling. The free electrons' damping isn't calculated, but taken as 0.1 eV. The transitions between bands are smeared by 0.1 eV, and their lifetimes, which would smooth peaks and dips, are left out.", "A reflectance is a flat surface's at normal incidence, and the colour is that of its mirror reflection in daylight. They and ε are means over polarisations. The film is free-standing and has that mean ε, and the sunlight is AM1.5G. The sphere is far smaller than the wavelength, and a value for a range is a mean over photon energy.", "The lowest plasmon is taken as the first energy at which ε₁ rises through zero with an ε₂ under 2, or under 5 if that zero is sharp. The strongest peak of energy loss can lie far higher. Over 8 eV ε₁ often grazes zero, so the plasmon can be many eV wide, and another zero could have counted. Its energy hasn't been tested against measurement."], "values": {"unscreened_plasma_energy_of_free_electrons_eV": 3.03, "least_unscreened_plasma_energy_over_polarisations_eV": 2.91, "polarisation_of_plasmon_and_onset": "none, as they are those of the mean ε", "lowest_plasmon_eV": 11.71, "interband_onset_eV": null, "reflectance_percent": {"450 nm": 47, "550 nm": 41, "633 nm": 38, "650 nm": 37}, "permittivity_at_633_nm": {"ε1": 13, "ε2": 9.1}, "interband_ε2": {"0.5 eV": 2.2, "0.75 eV": 1.9, "1 eV": 2.9, "1.25 eV": 5.7, "1.5 eV": 6.8, "2 eV": 9.3, "3 eV": 15, "5 eV": 7.3}, "colour_CIELAB": {"L*": 70, "a*": -1, "b*": -6, "C*": 6}, "sunlight_absorbed_by_an_opaque_piece_percent": 61, "daylight_through_a_10_nm_film_percent": 32, "width_of_hyperbolic_range_eV": 0.03, "absorption_of_a_small_sphere_in_water_um2_per_um3": {"400 to 700 nm": 10, "700 to 1350 nm": 4.4}, "mean_interband_ε2_from_800_to_2500_nm": 3.9}, "structure": {"cell": {"a": 4.944, "c": 5.081}, "sites": [["Ba", "1a", 0, 0, 0], ["Ir", "1d", 0.5, 0.5, 0.5], ["Zn", "2e", 0, 0.5, 0.5], ["In", "1c", 0.5, 0.5, 0]], "relaxed_in": "r²SCAN", "starting_structure": "a calculated one from the Alexandria database"}, "ground_state": {"method": "r²SCAN", "program": "dft", "energy_above_hull_meV_per_atom": 38, "magnetic_order": "none"}, "notes_on_the_results": {"notes": ["The free electrons' plasma energy is 3.03 eV (3.1 across c and 2.9 along c). The mean ε₁ first rises through zero at 0.83 eV, but with an ε₂ of 3.7 that is too damped to count as a plasmon. With such a loss a zero counts only if its width is under a fifth of its energy, and this one's width is 0.18 eV, which depends on the assumed damping. The lowest zero that is sharp, or has little loss, is the plasmon at 11.71 eV. By axis, the lowest plasmons are: none under 8 eV (a zero at 0.91 eV is too damped) across c and 0.70 eV along c.", "Up to 8 eV, the mean ε₂ of the transitions between bands has a local peak of 17 at 2.7 eV. It is already over 1 at 0.3 eV, the lowest energy that is looked at, so no onset is given. A clear window, in which it stays under 1 just above the plasmon, is looked for only where the plasmon lies under 5 eV.", "At 633 nm, depending on the polarisation, it reflects 37% across c and 40% along c, a contrast of 3 points.", "Between 0.5 and 5 eV, a small sphere of it in water absorbs with its most prominent peak at 0.82 eV, where its cross-section for each volume is 18 μm² per μm³ and ε is −3.4 + 3.5i for the polarisation that absorbs most. By 5 eV that cross-section has risen further, to 68. The sphere's plasmon needs ε₁ near −3.5 and a small ε₂.", "From 3.09 eV to 4.48 eV, ε₁ is negative for one polarisation and positive for another, and that is the widest of several such stretches. But to count as hyperbolic it has to be larger in size than ε₂ in both, and no such range is 0.05 eV wide. Within that stretch it comes nearest at 3.79 eV, where ε is 2.0 + 10i across c and −2.0 + 10i along c."]}, "run_times": {"this_property": ["r²SCAN single point with independent-particle optics (5 atoms, 490 k-points, 245-point k-mesh for the optics, 78 bands, k·p interpolation between the k-points): 36 s on 4 vCPUs (AMD EPYC)."]}}